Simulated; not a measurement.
{"subject": "BAs with Ge on 3.12% of the As sites (1.1×10²¹ cm⁻³)", "series": ["Dopants on 3.12% of the As sites of BAs (1.1×10²¹ cm⁻³)", "Ge on As in BAs"], "host": {"name": "BAs", "space_group": "F-43m", "conventional_vectors_ang": {"a": [4.784, 0.0, 0.0], "b": [0.0, 4.784, 0.0], "c": [0.0, 0.0, 4.784]}, "about": "Its lattice was relaxed beforehand in our DFT code, with r²SCAN.", "conduction_edge_at": "0.80 of the way from Γ to X", "valence_edge_at": "Γ"}, "cell": {"about": "One neutral dopant in a periodic cell with the undoped lattice, so the dopants form an ordered array, all of them substitutional, with no pairs, clusters or compensating defects. It doesn't show whether so much can be dissolved, or how much of it would be active in a real sample. In particular, one neutral dopant can't form a negative DX centre by taking another's electron.", "formula": "B32As31Ge", "nearest_dopants_apart_ang": 9.6, "vectors_ang": [[9.569, 0.0, 0.0], [0.0, 9.569, 0.0], [0.0, 0.0, 9.569]]}, "structure": {"method": "r²SCAN in VASP 6.6.1 (our patched build), on a k-mesh of 3×3×3, through Γ, with our own optimiser. PBEsol first relaxed 6 starts with no symmetry in a cell of 64 atoms: the dopant on its site, with its neighbours moved out or in, with a bond broken in either of two ways, and shaken. r²SCAN then relaxed the lowest few there, each with the symmetry that it nearly had, and the best once more with no symmetry and a bond stretched. A form with less symmetry is taken only if it's lower by about 0.03 eV. In r²SCAN, a dopant whose valence differs from the replaced atom's began with a moment, and unless one is given lost it, or was lower without it. A hybrid's own relaxation, which wasn't run, might trap a carrier that this leaves free.", "site": "As site, beside 4 B", "point_group": "-43m", "keeps_the_site's_symmetry": true, "dopant's_move_ang": 0.0, "bonds_ang": ["B 2.077", "B 2.077", "B 2.077", "B 2.077"], "the_replaced_atom's_bonds_ang": ["B 2.072", "B 2.072", "B 2.072", "B 2.072"], "atoms_near_the_dopant_ang": ["Ge 0.000 0.000 0.000", "B 1.199 -1.199 1.199", "B 1.199 1.199 -1.199", "B -1.199 -1.199 -1.199", "B -1.199 1.199 1.199", "As -0.009 2.389 2.389", "As 0.009 2.389 -2.389", "As 0.009 -2.389 2.389", "As -0.009 -2.389 -2.389", "As 2.389 -0.009 2.389", "As 2.389 0.009 -2.389", "As 2.389 2.389 -0.009", "As 2.389 -2.389 0.009", "As -2.389 0.009 2.389", "As -2.389 -0.009 -2.389", "As -2.389 2.389 0.009", "As -2.389 -2.389 -0.009", "B 1.195 -1.195 -3.584", "B 1.195 1.195 3.584", "B 1.195 3.584 1.195", "B 1.195 -3.584 -1.195", "B 3.584 -1.195 -1.195", "B 3.584 1.195 1.195", "B -3.584 -1.195 1.195", "B -3.584 1.195 -1.195", "B -1.195 -1.195 3.584", "B -1.195 1.195 -3.584", "B -1.195 3.584 -1.195", "B -1.195 -3.584 1.195"]}, "lattice_strain": {"method": "r²SCAN in VASP 6.6.1 (our patched build): the doped cell's stress, less the undoped cell's and corrected for the plane waves' cutoff and the forces left on its atoms, over the host's stiffness. This is the strain that would free the cell, to first order, averaged over the dopant's orientations. It includes the free carriers' own effect. The bands below are at the undoped lattice, and the gap's further change is the undoped host's under this strain, in r²SCAN.", "known_error": "Against measured lattices, for 17 dopants in Si, Ge, diamond, GaAs, GaSb and two oxides, the median error in the strain over the dopants' density was 0.25 Å³, or 9%, with every sign right, which passed our check. In those oxides, Nb's in SrTiO₃ was 1% too large, and Sn's in In₂O₃ 37% too small. It has no layered host.", "mean_linear_strain_percent": -0.001, "linear_strain_over_the_dopants'_density_ang3": -0.01, "gap's_further_change_eV": 0.0}, "bands": {"method": "Each method is a self-consistent run in VASP 6.6.1 (our patched build) on the structure above, with a Gaussian smearing of 0.08 eV and no spin–orbit coupling. Our own script unfolds its orbitals by projecting them on the host's Bloch states. A doped cell's band edge is where most of the weight of the host's edge state has gone, so the dopant's own states may lie in the gap beyond it. Where the dopant splits degenerate states, an edge or valley is the mean of those that fold onto one k-point of the cell. Changes are from the same cell with no dopant, and an edge's own shift is against the mean potential at the cores of the host's atoms beyond the dopant's neighbours. A share on an atom is that of the weight within all the atoms' spheres. Carriers count as free where over half of their orbital (or 35%, if that gives a whole number of them) lies on the host's few states nearest the edge, or nearly all on its nearest dozen, and the edge itself holds some. Two filled orbitals that share one such state evenly count as one. The plane waves reach 430 eV, with the PAW files As_GW, B_GW and Ge_d_GW. The undoped host's Fermi surface for that many carriers comes from fine k-meshes of its primitive cell, in the same method, at 0 K, and gives the rigid bands' values. The unfolded band's shift and slope at 4 pairs of k-points then give the values with the dopant, and those with the same carriers in a uniform background in its place. Those points lie away from the array's Bragg planes, on HSE06's surface for the nearest of 0.5, 1, 2 or 3 carriers in the cell. An ordered array also slows an orbital just by mixing in the host's states that it folds nearby, as a random alloy wouldn't. So the slope is divided by that which the same mixture of up to 14 of the nearest would have in the rigid bands. The Fermi level and the edges keep the array's repulsion between those states, except among nearly level ones, whose mean is taken. The optical mass is ne²/ε₀ωp², with ωp unscreened, so a measured plasma edge lies lower by about √ε∞. It has no enhancement by phonons. None of these functionals has the carriers' dynamical screening, which narrows a real doped crystal's gap, and only the hybrid has part of their exchange. The array folds host states near the valence edge onto each other, and the dopant's self-consistent potential mixes them. The scattering potential is the root-mean-square matrix element between those that first become nearly level, about 0.48 eV from the edge and 0.66 Å⁻¹ apart, times the cell's volume. Where a second band is nearly level at the same wavevector, the mean includes the element with it too, which may be zero by symmetry. In the Born approximation the rate of scattering between them goes as its square. It isn't a mobility, and says nothing of scattering between other states. It's left out where the dopant mixes them strongly with further levels.", "known_error": "The masses missed our check against measured plasma energies: for 10 pairs of host and dopant, HSE06's median error was 32%, and the meta-GGAs' 19 to 34%. In HSE06, Mo in In₂O₃ got no mass, and counts as a miss. P in Ge was within 1%, Sn in In₂O₃ about 10% too light, C in GaAs 45% too heavy, and Nb in SrTiO₃ 65% too light. Two labs' masses for Al in ZnO themselves differ by a factor of 1.8. The rise of the absorption edge, or of the Fermi level over the valence edge, missed our check: for 10 donors in oxides and GaN, HSE06's was always above the measured one, by a median of 0.24 eV, or 82%, and the meta-GGAs' by 0.23 to 0.29 eV. It had the right order in 39 of the 41 pairs of one lab's samples that differ by over 0.05 eV. The gap's narrowing by carriers missed our check: for Si in β-Ga₂O₃ and Zn in GaAs, HSE06 gave only about 12% of that inferred from measurements, and the meta-GGAs about 5%. In our tests on F in ZnO and Al in Si, a cutoff of 620 eV with finer grids moved the meta-GGAs' change of gap, Fermi level and mass by at most 1%. For Al in 54 atoms of Si, a finer k-mesh moved HSE06's by 3%, 1% and under 1%. The array's shape matters. For 147 dopants in two shapes of cell, scaled to one concentration, r²SCAN's change of gap differed by a median of 0.012 eV (28% of it), and for one in ten by over 0.04 eV, or more than its own size. Between two shapes of cell, for 120 donors and acceptors in r²SCAN, the dopant's effect on the Fermi level differed by a median of 0.006 eV (2% of its depth), and for one in ten by over 0.04 eV (9%). Its effect on the mass differed by under 4% of the mass for nine in ten.", "HSE06, a screened hybrid": {"k_mesh": "2×2×2, shifted off Γ", "spin": "It was run without spin.", "outcome": "Each dopant gives 1 free hole to the host's valence band, or 1.1×10²¹ cm⁻³.", "undoped_gap_eV": 1.825, "gap_change_eV": -0.101, "conduction_edge": {"shift_eV": 0.075, "weight_kept_percent": 99, "on_the_dopant_percent": 1.1}, "valence_edge": {"shift_eV": 0.176, "weight_kept_percent": 97, "on_the_dopant_percent": 4.0}, "free_holes": {"with_the_dopant": {"fermi_level_below_the_valence_edge_eV": 0.378, "fermi_level_below_the_conduction_edge_eV": 2.102, "optical_mass_in_electron_masses": 0.349, "unscreened_plasma_energy_eV": 2.12}, "undoped_in_a_uniform_background": {"gap_change_eV": -0.014, "fermi_level_below_the_valence_edge_eV": 0.392, "optical_mass_in_electron_masses": 0.345, "unscreened_plasma_energy_eV": 2.13}, "undoped_with_rigid_bands": {"fermi_level_below_the_valence_edge_eV": 0.385, "optical_mass_in_electron_masses": 0.348, "unscreened_plasma_energy_eV": 2.13, "states_at_the_fermi_level_per_eV_cm3": 4.7e+21}}, "band_at_the_fermi_surface": {"slope_over_the_undoped_band's": 1.0, "at_each_pair_of_k_points": [1.0, 1.0, 0.99, 0.99], "with_only_the_seven_nearest_put_down_to_the_array": 0.98, "with_the_array's_own_slowing": 0.97, "weight_kept_percent": 94, "on_the_dopant_percent": 5.0, "mostly_in_its_shell": "p", "on_the_replaced_atom_when_undoped_percent": 1.7}, "scattering_potential_for_holes_eV_ang3": 58.0}, "r²SCAN, a meta-GGA": {"k_mesh": "6×6×6, shifted off Γ", "spin": "It was run without spin.", "outcome": "Each dopant gives 1 free hole to the host's valence band, or 1.1×10²¹ cm⁻³.", "undoped_gap_eV": 1.368, "gap_change_eV": -0.067, "conduction_edge": {"shift_eV": 0.076, "weight_kept_percent": 99, "on_the_dopant_percent": 1.0}, "valence_edge": {"shift_eV": 0.143, "weight_kept_percent": 97, "on_the_dopant_percent": 4.1}, "free_holes": {"with_the_dopant": {"fermi_level_below_the_valence_edge_eV": 0.377, "fermi_level_below_the_conduction_edge_eV": 1.678, "optical_mass_in_electron_masses": 0.348, "unscreened_plasma_energy_eV": 2.13}, "undoped_in_a_uniform_background": {"gap_change_eV": 0.019, "fermi_level_below_the_valence_edge_eV": 0.39, "optical_mass_in_electron_masses": 0.343, "unscreened_plasma_energy_eV": 2.14}, "undoped_with_rigid_bands": {"fermi_level_below_the_valence_edge_eV": 0.391, "optical_mass_in_electron_masses": 0.343, "unscreened_plasma_energy_eV": 2.14, "states_at_the_fermi_level_per_eV_cm3": 4.7e+21}, "rigid_bands'_change_with_spin_orbit_coupling": {"fermi_level's_depth_eV": 0.064, "optical_mass_percent": 10}}, "band_at_the_fermi_surface": {"slope_over_the_undoped_band's": 0.99, "at_each_pair_of_k_points": [0.99, 0.99, 0.98, 0.98], "with_only_the_seven_nearest_put_down_to_the_array": 0.97, "with_the_array's_own_slowing": 0.96, "weight_kept_percent": 94, "on_the_dopant_percent": 5.1, "mostly_in_its_shell": "p", "on_the_replaced_atom_when_undoped_percent": 1.7}, "scattering_potential_for_holes_eV_ang3": 56.0}, "TASK, a meta-GGA made for band gaps": {"k_mesh": "6×6×6, shifted off Γ", "spin": "It was run without spin.", "outcome": "Each dopant gives 1 free hole to the host's valence band, or 1.1×10²¹ cm⁻³.", "undoped_gap_eV": 1.579, "gap_change_eV": -0.073, "conduction_edge": {"shift_eV": 0.078, "weight_kept_percent": 99, "on_the_dopant_percent": 1.0}, "valence_edge": {"shift_eV": 0.151, "weight_kept_percent": 97, "on_the_dopant_percent": 4.1}, "free_holes": {"with_the_dopant": {"fermi_level_below_the_valence_edge_eV": 0.427, "fermi_level_below_the_conduction_edge_eV": 1.933, "optical_mass_in_electron_masses": 0.311, "unscreened_plasma_energy_eV": 2.25}, "undoped_in_a_uniform_background": {"gap_change_eV": 0.02, "fermi_level_below_the_valence_edge_eV": 0.44, "optical_mass_in_electron_masses": 0.308, "unscreened_plasma_energy_eV": 2.26}, "undoped_with_rigid_bands": {"fermi_level_below_the_valence_edge_eV": 0.44, "optical_mass_in_electron_masses": 0.307, "unscreened_plasma_energy_eV": 2.26, "states_at_the_fermi_level_per_eV_cm3": 4.2e+21}}, "band_at_the_fermi_surface": {"slope_over_the_undoped_band's": 0.99, "at_each_pair_of_k_points": [0.99, 0.99, 0.99, 0.99], "with_only_the_seven_nearest_put_down_to_the_array": 0.98, "with_the_array's_own_slowing": 0.96, "weight_kept_percent": 94, "on_the_dopant_percent": 5.1, "mostly_in_its_shell": "p", "on_the_replaced_atom_when_undoped_percent": 1.8}, "scattering_potential_for_holes_eV_ang3": 60.0}, "LAK, a meta-GGA made for gaps and bonding": {"k_mesh": "6×6×6, shifted off Γ", "spin": "It was run without spin.", "outcome": "Each dopant gives 1 free hole to the host's valence band, or 1.1×10²¹ cm⁻³.", "undoped_gap_eV": 1.719, "gap_change_eV": -0.071, "conduction_edge": {"shift_eV": 0.078, "weight_kept_percent": 99, "on_the_dopant_percent": 1.0}, "valence_edge": {"shift_eV": 0.15, "weight_kept_percent": 97, "on_the_dopant_percent": 4.2}, "free_holes": {"with_the_dopant": {"fermi_level_below_the_valence_edge_eV": 0.371, "fermi_level_below_the_conduction_edge_eV": 2.018, "optical_mass_in_electron_masses": 0.358, "unscreened_plasma_energy_eV": 2.1}, "undoped_in_a_uniform_background": {"gap_change_eV": 0.018, "fermi_level_below_the_valence_edge_eV": 0.385, "optical_mass_in_electron_masses": 0.353, "unscreened_plasma_energy_eV": 2.11}, "undoped_with_rigid_bands": {"fermi_level_below_the_valence_edge_eV": 0.386, "optical_mass_in_electron_masses": 0.352, "unscreened_plasma_energy_eV": 2.11, "states_at_the_fermi_level_per_eV_cm3": 4.8e+21}}, "band_at_the_fermi_surface": {"slope_over_the_undoped_band's": 0.98, "at_each_pair_of_k_points": [0.99, 0.98, 0.98, 0.98], "with_only_the_seven_nearest_put_down_to_the_array": 0.97, "with_the_array's_own_slowing": 0.95, "weight_kept_percent": 93, "on_the_dopant_percent": 5.3, "mostly_in_its_shell": "p", "on_the_replaced_atom_when_undoped_percent": 1.7}, "scattering_potential_for_holes_eV_ang3": 59.0}, "agreement": "The methods agree on the number of free carriers. At the undoped lattice the gap narrows in HSE06, r²SCAN, TASK and LAK. Against the rigid bands', the optical mass changes by no more than 8% in HSE06, r²SCAN, TASK and LAK."}, "run_times": ["PBEsol relaxation of a doped cell in VASP, 6 runs (64 atoms): 140 to 302 s each on 8 vCPUs (AMD EPYC, Intel Xeon).", "r²SCAN relaxation of a doped cell in VASP (64 atoms): 242 s on 16 vCPUs (Intel Xeon).", "r²SCAN relaxation of a doped cell in VASP (64 atoms): 758 s on 32 vCPUs (AMD EPYC).", "r²SCAN bands of the doped cell in VASP (64 atoms): 317 s on 16 vCPUs (AMD EPYC).", "r²SCAN stress of the doped cell in VASP (64 atoms): 378 s on 16 vCPUs (AMD EPYC).", "r²SCAN stress of the undoped cell in VASP (64 atoms): 303 s on 16 vCPUs (AMD EPYC).", "r²SCAN bands of the undoped cell in VASP (64 atoms): 397 s on 16 vCPUs (AMD EPYC).", "r²SCAN bands of the undoped cell with carriers in a uniform background in VASP (64 atoms): 398 s on 16 vCPUs (AMD EPYC).", "TASK bands of the doped cell in VASP (64 atoms): 465 s on 16 vCPUs (AMD EPYC).", "TASK bands of the undoped cell in VASP (64 atoms): 312 s on 16 vCPUs (Intel Xeon).", "TASK bands of the undoped cell with carriers in a uniform background in VASP (64 atoms): 289 s on 16 vCPUs (AMD EPYC).", "LAK bands of the doped cell in VASP (64 atoms): 354 s on 16 vCPUs (AMD EPYC).", "LAK bands of the undoped cell in VASP (64 atoms): 286 s on 16 vCPUs (AMD EPYC).", "LAK bands of the undoped cell with carriers in a uniform background in VASP (64 atoms): 290 s on 16 vCPUs (AMD EPYC).", "HSE06 bands of the doped cell in VASP (64 atoms): 1,187 s on 32 vCPUs (AMD EPYC).", "HSE06 bands of the undoped cell in VASP (64 atoms): 1,208 s on 32 vCPUs (AMD EPYC).", "HSE06 bands of the undoped cell with carriers in a uniform background in VASP (64 atoms): 798 s on 32 vCPUs (Intel Xeon)."]}